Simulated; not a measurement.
{"series": "cyclo[C(CH2CH3)(SiH2)CHCHCHCH]*, on the clean faces of conductors", "what_changes": "the face", "about": "These values are gathered from the members' own records, and the series may have further members that aren't given here. A pair of members is compared in the methods that have both. The methods disagree on it if two put it in opposite orders, each by more than any stated margin, and it's otherwise too close to tell if one is within that margin. Signs are counted likewise. A percentage is null where the mean size is within the margin. Agreement between methods doesn't show that they're right.", "quantities": [{"quantity": "the energy of 7 CH4(g) + SiH4(g) → cyclo[C(CH2CH3)(SiH2)CHCHCHCH]* + 10.5 H2(g), in eV", "methods_and_checks": ["Plane-wave PAW DFT. rev-vdW-DF2 made the structures and vibrations, from starts that learned potentials proposed, and r²SCAN+rVV10, optB88-vdW and RPBE are single points on those structures. optB88-vdW is close kin to rev-vdW-DF2, so their agreement shows little, and RPBE has no dispersion, so it binds large fragments too weakly. A star marks what is adsorbed. Each fragment is alone in its cell on a clean face, where a film that grows is crowded and rough. Energies are electronic, with no zero-point energy unless they say so. Against 9 binding energies of H, O and small molecules on Ru, Rh and Ir, derived from measurements, the mean absolute error was 0.33 eV (29% of the mean size) in rev-vdW-DF2, 0.49 (43%) in r²SCAN+rVV10, 0.33 (29%) in optB88-vdW and 0.29 (25%) in RPBE. In rev-vdW-DF2, all of them were too strong. RPBE's error is mostly that of NH₃ and two alkanes, which it binds too weakly or not at all. In rev-vdW-DF2, 7 differences between them of over 0.2 eV (0.61 on average) were 25% off, and 100% had the right sign. So rev-vdW-DF2 missed our pass mark (0.2 eV and 25%, with differences under 50% off and 85% right in sign). Trends between faces are barely tested. No measured case had a halogen, a precursor or a large ligand, or was on Mo or a compound."], "members": [{"member": "CoSi₂(110)", "rev-vdW-DF2": 5.32, "r²SCAN+rVV10": 5.95, "optB88-vdW": 5.3, "RPBE": 7.85}, {"member": "CoSi₂(111)", "rev-vdW-DF2": 5.92, "r²SCAN+rVV10": 6.46, "optB88-vdW": 6.07, "RPBE": 8.42}, {"member": "CsCl-type RuSi(110)", "rev-vdW-DF2": 4.91, "r²SCAN+rVV10": 5.69, "optB88-vdW": 5.16, "RPBE": 7.78}, {"member": "IrSi(011)", "rev-vdW-DF2": 4.35, "r²SCAN+rVV10": 4.82, "optB88-vdW": 4.6, "RPBE": 7.11}, {"member": "NiSi₂(111)", "rev-vdW-DF2": 5.89, "r²SCAN+rVV10": 6.62, "optB88-vdW": 5.82, "RPBE": 8.34}, {"member": "δ-Ni₂Si(100)", "rev-vdW-DF2": 4.22, "r²SCAN+rVV10": 4.79, "optB88-vdW": 4.5, "RPBE": 6.95}], "agreement": {"margin": 0.05, "all methods but RPBE": {"on_each_member's_sign": {"agree": 6, "disagree": 0}, "on_each_pair's_order": {"agree": 13, "disagree": 1, "too_close_to_tell": 1}}, "all methods": {"on_each_member's_sign": {"agree": 6, "disagree": 0}, "on_each_pair's_order": {"agree": 13, "disagree": 1, "too_close_to_tell": 1}}, "r²SCAN+rVV10 against rev-vdW-DF2": {"on_each_member's_sign": {"agree": 6, "disagree": 0}, "on_each_pair's_order": {"agree": 13, "disagree": 0, "too_close_to_tell": 2}, "mean_difference": 0.62, "mean_absolute_difference_as_percent_of_the_mean_size": 12.2, "mean_absolute_difference_in_changes_between_members_as_percent_of_their_mean_size": 16.1}, "optB88-vdW against rev-vdW-DF2": {"on_each_member's_sign": {"agree": 6, "disagree": 0}, "on_each_pair's_order": {"agree": 14, "disagree": 0, "too_close_to_tell": 1}, "mean_difference": 0.14, "mean_absolute_difference_as_percent_of_the_mean_size": 3.3, "mean_absolute_difference_in_changes_between_members_as_percent_of_their_mean_size": 19.7}, "RPBE against rev-vdW-DF2": {"on_each_member's_sign": {"agree": 6, "disagree": 0}, "on_each_pair's_order": {"agree": 14, "disagree": 0, "too_close_to_tell": 1}, "mean_difference": 2.64, "mean_absolute_difference_as_percent_of_the_mean_size": 51.7, "mean_absolute_difference_in_changes_between_members_as_percent_of_their_mean_size": 22.8}}}]}